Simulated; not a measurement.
{"formula": "NaLi2RhF6", "space_group": "R3", "property": "band gap", "method": {"name": "HSE06, without phonons or spin–orbit coupling, but for the values that name the coupling", "program": "dft", "known_error": "In our tests on 13 compounds of Ru, Rh or Os without moments, to which it gave under 2.3 eV, HSE06's gap was always wider than the measured one, by 0.35 eV on average."}, "notes": ["If this gap lies between the filled and the empty d levels of Rh, excitations within that shell can absorb light far below it.", "The change that spin–orbit coupling makes to the gap is from HSE06 made self-consistent with it.", "Coordinates of k are in the reciprocal axes of the conventional cell."], "structure": {"cell": {"a": 5.182, "c": 14.384}, "sites": [["Na", "3a", 0, 0, 0], ["Li", "3a", 0, 0, 0.202], ["Li", "3a", 0, 0, 0.7199], ["Rh", "3a", 0, 0, 0.5118], ["F", "9b", 0.0058, 0.3364, 0.1049], ["F", "9b", 0.0476, 0.696, 0.2616]], "relaxed_in": "r²SCAN", "starting_structure": "a calculated one from the Alexandria database"}, "values": {"band_gap_eV": 4.72, "gap_type": "direct", "valence_top_at": "zone-boundary point k = (0, 0.5, 1)", "conduction_bottom_at": "zone-boundary point k = (0, 0.5, 1)", "least_direct_gap_eV": 4.72, "band_gap_with_spin_orbit_eV": 4.62, "gap_type_with_spin_orbit": "indirect, but nearly direct", "valence_top_with_spin_orbit_at": "near k = (0.08, 0.08, 1.5)", "conduction_bottom_with_spin_orbit_at": "near k = (0.12, 0.38, 1)", "least_direct_gap_with_spin_orbit_eV": 4.64}, "ground_state": {"method": "r²SCAN", "program": "dft", "energy_above_hull_meV_per_atom": 26, "band_gap_eV": 2.8, "magnetic_order": "none"}, "notes_on_the_results": {"notes": ["The valence bands are as high at the zone-boundary point k = (0.5, 0, 0.5), to within 0.01 eV."]}, "run_times": {"this_property": ["HSE06 single point with band energies (10 atoms, 98 k-points, bands at 5 k-points): 21 s on 16 vCPUs (Intel Xeon).", "r²SCAN+SOC single point with band energies (10 atoms, 4×4×4 k-mesh, with a search for the band edges over many further k-points): 8 s on 16 vCPUs (Intel Xeon).", "HSE06+SOC single point with band energies (10 atoms, 98 k-points, bands at 4 k-points): 4.3 min on 16 vCPUs (Intel Xeon).", "Together these used 77 vCPU-minutes."]}}